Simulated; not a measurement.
{"material": "amorphous As₁₃Se₇₂Te₁₅", "family": "selector and phase-change alloys", "design": {"base": "Se", "second": "As", "second_percent": 13, "third": "Te", "third_percent": 15, "fourth": null, "fourth_percent": 0}, "nominal_atomic_percent": {"As": 13.0, "Se": 72.0, "Te": 15.0}, "method": "One cell of this glass, which learned potentials quenched from the melt and DFT then relaxed. One cell's values scatter about the glass's. The melts were cooled under a load, which was chosen to bring six trial glasses near their measured densities. So fast a quench leaves more disorder than a real glass has, and the composition may really crystallise or unmix. VASP then calculated the cells in r²SCAN+rVV10 at one k-point, without spin. A cell counts as relaxed if no force is over 0.15 eV/Å. A learned potential proposes how the ions follow a strain or a field, and directions in which it slides are pinned. That can leave one cell's modulus a fifth too high. The moduli are Voigt's averages, an upper bound. Neighbours are counted within 0.4 Å of the sum of their covalent radii but not across four-membered rings, and their means are over the atoms. The mean bond length averages each kind of bond's median. The formation energy is from the elements' crystals and molecules, whose runs had their own cutoff and k-meshes, with no correction. The electrons' responses are plain r²SCAN's. The spectrum is of independent electrons on a finer mesh, with the empty bands raised by HSE06's shift. Tauc's line is fitted where α is 100,000 to 400,000 per cm. The index is at 1550 nm, from that spectrum alone. The index leaves out the defects' absorption, below the Tauc gap or under 0.25 eV in r²SCAN. A nearly gapless cell's index can be a fifth from the others'.", "check_against_measurements": {"summary": "Against measurements on chalcogenide films and glasses, this method's mean error, and its root-mean-square error in a change, were: density 3% low and 4% (32 cases, and 1 with no value); Young's modulus 14% low and 20% (32 cases); index 7% high and 11% (18 cases); dielectric constant κ 4% high and 24% (8 cases, and 2 with no value); Tauc gap 22% low and 29% (27 cases). Over amorphous materials of all sorts, they were 1% high and 2% for 50 bond lengths, and 1% high and 13% for 53 coordination numbers. Between like materials the Tauc gap did no better than predicting no change. There were too few cases to judge dielectric constant κ. No formation energy or thermal conductivity was compared.", "properties": {"density": {"bar": "met", "least_change_taken_as_resolved": "10%"}, "Young's modulus": {"bar": "missed, with an error in a change of 20%, against a bar of 13% and 44% for predicting no change", "least_change_taken_as_resolved": "22%"}, "refractive index": {"bar": "missed, with an error in a change of 11%, against a bar of 3.5% and 22% for predicting no change", "least_change_taken_as_resolved": "13%"}, "mean bond length": {"bar": "missed, with an error in a change of 2.7% among films, against a bar of 2% and 22% for predicting no change", "least_change_taken_as_resolved": "4%"}, "mean coordination number": {"bar": "missed, with an error in a change of 13% (15% among films), against a bar of 10% and 69% for predicting no change", "least_change_taken_as_resolved": "17%"}}, "failed": {"Tauc gap, between like materials": "an error in a change of 29%, against a bar of 9% and 24% for predicting no change"}}, "atoms_in_the_cell": {"As": 12, "Se": 70, "Te": 15}, "density_g_per_cm3": 4.642, "youngs_modulus_gpa": 16.188, "mean_coordination": 2.144, "mean_bond_length_angstrom": 2.448, "formation_energy_ev_per_atom": 0.048, "bulk_modulus_gpa": 14.287, "shear_modulus_gpa": 6.173, "failures": [], "structure_from_the_learned_potential": {"cubic_cell_side_angstrom": 14.442, "positions_angstrom": {"As": [[12.735, 13.272, 7.886], [0.373, 3.211, 12.737], [7.811, 10.571, 8.191], [3.609, 11.645, 6.122], [2.73, 5.349, 11.296], [5.411, 2.984, 5.226], [5.545, 5.795, 13.51], [7.733, 3.439, 11.622], [11.486, 7.605, 1.949], [12.548, 1.992, 0.89], [9.554, 13.824, 9.292], [10.417, 5.824, 4.97]], "Se": [[7.015, 3.55, 3.473], [9.768, 14.306, 13.356], [0.042, 14.421, 12.88], [3.354, 4.061, 7.991], [6.193, 4.137, 7.105], [3.606, 4.33, 4.223], [5.265, 7.428, 3.409], [3.51, 1.749, 13.441], [4.059, 7.112, 12.222], [13.47, 14.215, 0.545], [1.837, 1.388, 2.393], [12.781, 11.275, 10.781], [11.024, 14.129, 6.4], [8.783, 10.91, 2.263], [7.402, 13.914, 6.487], [14.322, 0.485, 7.063], [8.942, 9.052, 6.762], [8.39, 14.276, 11.44], [13.597, 7.85, 3.227], [1.077, 3.611, 9.019], [11.424, 8.274, 9.051], [7.325, 8.974, 9.946], [13.16, 10.481, 0.784], [3.007, 5.991, 6.748], [10.894, 5.358, 2.673], [10.402, 4.568, 9.056], [8.04, 6.231, 4.552], [10.342, 3.524, 5.762], [10.411, 12.05, 5.504], [5.362, 0.218, 7.321], [0.007, 3.425, 0.703], [0.594, 12.052, 10.278], [7.815, 5.747, 11.26], [11.339, 11.57, 14.116], [4.149, 10.037, 14.056], [12.508, 1.681, 3.26], [0.738, 11.092, 3.837], [13.803, 12.977, 4.19], [1.583, 6.969, 9.953], [12.569, 3.058, 11.835], [6.879, 2.257, 0.051], [12.488, 8.708, 6.972], [9.898, 11.451, 9.196], [1.66, 10.356, 9.11], [6.686, 7.77, 14.263], [12.374, 6.79, 14.362], [4.132, 12.829, 8.186], [5.015, 9.673, 6.414], [1.446, 10.844, 6.795], [5.156, 9.785, 10.439], [13.535, 5.307, 5.854], [4.07, 5.058, 0.92], [14.299, 7.252, 6.912], [2.369, 14.171, 13.389], [5.408, 11.941, 13.716], [4.579, 1.354, 11.277], [3.824, 12.483, 2.341], [14.355, 5.679, 3.655], [8.467, 6.5, 0.666], [6.579, 12.899, 4.441], [3.288, 7.614, 8.481], [6.187, 1.611, 2.208], [9.384, 10.365, 0.064], [9.449, 2.68, 9.998], [0.764, 5.609, 12.705], [2.145, 10.666, 12.819], [5.541, 3.316, 10.525], [11.841, 14.387, 9.863], [1.687, 11.656, 1.783], [12.898, 8.952, 10.808]], "Te": [[2.181, 6.723, 1.078], [7.752, 13.427, 2.24], [5.315, 12.183, 11.074], [12.262, 5.371, 10.7], [2.793, 7.955, 3.54], [6.176, 9.679, 4.135], [11.566, 12.213, 3.197], [9.957, 2.184, 3.662], [1.279, 1.111, 9.101], [9.449, 2.19, 14.409], [1.6, 2.821, 4.472], [0.203, 9.126, 13.584], [7.403, 6.766, 6.952], [10.021, 6.235, 12.939], [3.259, 14.346, 3.96]]}}, "structure_relaxed_by_dft": {"cubic_cell_side_angstrom": 14.396, "positions_angstrom": {"As": [[12.789, 13.31, 7.752], [0.276, 3.404, 12.682], [7.867, 10.621, 8.072], [3.623, 11.67, 6.34], [2.75, 5.364, 11.42], [5.498, 2.915, 5.261], [5.553, 5.737, 13.688], [7.84, 3.567, 11.669], [11.455, 7.673, 2.156], [12.3, 2.289, 0.8], [9.561, 13.882, 8.784], [10.432, 5.736, 5.047]], "Se": [[7.032, 3.46, 3.439], [8.364, 13.367, 12.563], [14.279, 0.363, 12.527], [3.33, 3.996, 8.053], [6.42, 4.025, 7.091], [3.669, 4.181, 4.17], [5.041, 7.134, 3.73], [3.421, 1.786, 13.49], [4.216, 7.05, 12.226], [13.007, 0.053, 0.062], [1.595, 1.34, 2.522], [12.791, 11.379, 10.708], [11.231, 14.043, 6.037], [8.748, 10.745, 2.341], [7.432, 13.768, 6.322], [0.095, 0.439, 6.926], [8.822, 9.125, 6.481], [7.995, 0.125, 10.55], [13.545, 8.157, 3.434], [1.073, 3.598, 9.0], [11.364, 8.304, 9.093], [7.47, 9.041, 9.868], [13.142, 11.122, 0.35], [3.143, 5.936, 6.79], [11.201, 5.352, 2.811], [10.305, 4.87, 8.985], [8.086, 6.243, 4.5], [10.346, 3.404, 5.689], [10.433, 11.928, 5.448], [5.457, 0.221, 7.237], [0.009, 3.426, 0.711], [0.731, 12.007, 10.548], [7.843, 5.907, 11.394], [11.036, 11.467, 13.677], [3.85, 9.837, 14.362], [12.36, 1.417, 3.037], [0.941, 11.158, 4.219], [13.797, 12.848, 3.697], [1.733, 6.985, 9.97], [12.408, 3.265, 11.832], [7.299, 2.245, 0.076], [12.455, 8.804, 7.057], [9.923, 11.542, 9.101], [1.781, 10.294, 9.379], [6.626, 7.684, 0.21], [12.4, 7.071, 0.08], [4.316, 12.859, 8.332], [5.084, 9.733, 6.576], [1.486, 10.835, 7.08], [5.253, 9.72, 10.249], [13.684, 5.462, 5.946], [3.807, 5.028, 0.91], [14.331, 7.421, 7.045], [2.127, 14.284, 13.372], [5.596, 11.412, 13.823], [4.684, 1.39, 11.416], [3.776, 12.535, 2.123], [0.029, 6.005, 3.73], [8.517, 6.438, 0.812], [6.352, 12.797, 4.367], [3.473, 7.543, 8.518], [6.231, 1.566, 2.107], [9.368, 10.098, 0.147], [9.45, 2.918, 9.883], [0.703, 5.865, 12.676], [2.181, 10.594, 12.789], [5.604, 3.369, 10.646], [11.758, 0.192, 9.571], [2.08, 10.76, 2.174], [12.777, 9.056, 10.926]], "Te": [[1.984, 6.766, 0.92], [7.783, 13.28, 2.321], [5.161, 11.973, 11.4], [12.292, 5.565, 10.566], [2.604, 7.872, 3.536], [5.776, 9.554, 4.129], [11.66, 11.552, 3.144], [9.902, 2.077, 3.573], [1.424, 1.105, 8.999], [9.358, 0.782, 14.058], [1.572, 2.83, 4.584], [0.061, 9.174, 13.681], [7.463, 6.696, 6.923], [9.934, 6.439, 12.954], [3.151, 14.177, 3.886]]}}, "run_times": ["melt and quench on a learned NEP in LAMMPS, and an anneal on PET-MAD-S 1.6, 6 runs (97 to 103 atoms): 1,239 to 1,748 s each on 4 vCPUs (AMD EPYC).", "r²SCAN+rVV10 relaxation in VASP, 6 runs (97 to 103 atoms): 1,026 to 2,486 s each on 16 vCPUs (AMD EPYC).", "r²SCAN response to a field in VASP, with no result: 156 s on 16 vCPUs (AMD EPYC).", "r²SCAN+rVV10 elastic constants in VASP, 6 runs (97 to 103 atoms): 1,016 to 1,863 s each on 16 vCPUs (AMD EPYC).", "HSE06 levels in VASP, 4 runs (97 to 103 atoms): 178 to 359 s each on 16 vCPUs (AMD EPYC, Intel Xeon).", "r²SCAN optical spectrum in VASP, 4 runs (97 to 103 atoms): 490 to 1,091 s each on 16 vCPUs (AMD EPYC, Intel Xeon).", "r²SCAN response to a field in VASP, 3 runs (97 to 103 atoms): 1,785 to 4,338 s each on 16 vCPUs (AMD EPYC, Intel Xeon).", "r²SCAN+rVV10 force constants in VASP, 3 runs (97 to 103 atoms): 822 to 1,032 s each on 16 vCPUs (AMD EPYC, Intel Xeon)."]}